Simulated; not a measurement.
{"property": "capture of carriers at a defect's level", "host": "wurtzite GaN", "formula": "GaN", "space_group": "P6_3mc", "defect": "Zn on a site of Ga next to an interstitial Ga", "symbol": "Zn_Ga–Ga_i", "level": "(+1/0)", "method": "Every value is calculated by DFT, and not measured, in our plane-wave PAW DFT code. Each is under its method's name: the screened hybrid HSE06; DD-r²SCAN, which is r²SCAN with a share of 1/ε∞ = 0.184 of unscreened exact exchange; the middle-range hybrid HISS; or plain r²SCAN, whose gap is too narrow. The cell has 156 sites, on r²SCAN's lattice, with one mean-value k-point and smooth cutoffs centred on 480 eV (HSE06 and HISS) and 510 eV (DD-r²SCAN and r²SCAN). Each charge's start came from a search of many sites, shapes and spins in r²SCAN and HSE06, on an earlier build. HSE06 relaxed those starts. To find two states that a downhill path joins, one charge's structure is then given the other charge and relaxed. Each method relaxed both states at those spins, and followed each along the line through the minima, with closed shells kept unpolarised. Lower electronic states were searched for at both minima's structures, and not at the other points. The points take a looser SCF tolerance than the default, which moved a test's energy by under 0.2 meV. Where the carrier leaves its orbital on the defect, the difference of the two curves is extended as a straight line. Levels have Kumagai and Oba's correction (Phys. Rev. B 89, 195205), and count from that method's own band edges. The ions beyond the cell are added, as a second vibration that a point charge displaces, to the relaxation energies, Huang–Rhys factors, light, barriers and cross-sections. Cross-sections follow Alkauskas, Yan and Van de Walle (Phys. Rev. B 90, 075202), on each method's anharmonic curves. All take HSE06's electron–phonon coupling with the bands within 26 meV of the edge, uncorrected for the cell's charge, and a point charge's Sommerfeld factor at HSE06's harmonic mean mass. That analysis is by our own code. There is no spin–orbit coupling, dispersion term, vibrational entropy or narrowing of the gap by vibrations.", "lab_check": {"result": "This kind missed most of the marks that were set before it was compared with measurements. Only its levels passed. The figures are HSE06's, mostly for Si, Ge and GaN, and no gate oxide or silicon nitride was checked.", "levels": "Passed in HSE06 and DD-r²SCAN, and missed in the other two. 55 of 57 were found, and missed by 0.13 eV on average (10% of the gap), and by up to 0.67. DD-r²SCAN's missed by 0.13, HISS's by 0.18 and r²SCAN's by 0.28. Differences within a host missed by 0.14 eV, which is 90% of their mean size, though those over 0.2 eV had the right sign in 93% of pairs. The only three in oxides (Ga₂O₃ and ZnO) were all about 0.4 eV too shallow (34 to 71% of their depth). HSE06's gaps of GaN and AlN are 8% too narrow, and the other hybrids' 5 to 16% too wide. Oxides' gaps may be further off.", "relaxation_energies": "Missed. 20 were too large by 0.17 eV on average (53% of the measured mean), as an offset and not a factor, and the other hybrids' were larger still. In GaN about 0.07 eV of that comes from how the measured ones are defined. Changes within a host were good to 28%, and those over 0.1 eV had the right sign in 96% of pairs. Ten phonon energies were 37% too low, largely as they leave out the ions beyond the cell.", "light": "Missed. All 16 energies were too low, by 0.45 eV on average (17%; DD-r²SCAN's missed by 12% and HISS's by 11%) and by up to 1.3 in ZnO, though changes over 0.2 eV within a host all had the right sign. Ten widths in GaN were within 11% on average, but their order was unreliable.", "cross_sections": "Missed badly. 30 of 44 got a value. The 16 that release under three times their relaxation energy were off by a median factor of 10, and by up to 10⁵. The other 14 were off by a median factor of about 6,000, and by up to 10¹⁰ or more, nearly all too low, as were all 7 at attractive centres.", "barriers": "Missed. The cross-sections' own had a value for only 11, which missed by 0.02 eV on average, or as much as their size. Of the 16 classical barriers on the curves, 8 were under 0.1 eV, and the rest were 0.12 to 2.3 eV. So a high barrier or a small cross-section here doesn't show that the real capture is slow."}, "known_error": "A random sample, of 69 levels of 25 defects, was repeated in HSE06 in a cell about twice as large, at one k-point. In gaps over 2 eV the levels moved by 0.3% of the gap on average, the relaxation energies by 1.5% of their mean and the barriers by 5% of theirs. In narrower gaps those were 1.3%, 7% and 27%, the last mostly in a few cases. Cross-sections typically moved under twofold, but at worst by over 10⁵ (in Ge). By the later, fuller set of those repeats, about one in nine distances between the minima, and one in seven Huang–Rhys factors, moved by 10% or more. Searching 26 crossings in all coordinates changed their barriers by about 20% of their mean, and lowered 5 by over 0.1 eV. In a small cell, VASP's HSE06 repeated 172 sums of the two relaxation energies to 0.3% of their mean in the wider gaps, and to 0.5% in the narrower. In one more it ended in another electronic state, and was 55% higher. A barrier that rests on an extended curve is rough. Searching 61 defects again, with three times the random moves, found a lower state at 7 of their 183 stable charges (4%).", "definitions": "Q is the mass-weighted distance along the straight line from the higher charge's minimum (x = 0) to the lower's (x = 1). A charge's relaxation energy is its energy at the other's structure above its own minimum. Its phonon energy is from the cell's curvature along Q about that minimum, and its Huang–Rhys factor counts the phonons in its relaxation. A barrier on the curves is the least classical energy at which the two states meet, with the carrier at its band's edge. Tunnelling or a crossing off the line can make a real activation energy far lower, and a repulsive centre's field adds to it. Marcus's is (released − λ)²/4λ, for the mean relaxation energy λ, where the two are within twofold. A capture is inverted if it releases more than the final charge's relaxation energy. Light's energies are vertical ones, between the level and that band's edge. They're given where they lie in the gap and both charges keep the carrier on the defect, and don't show that it glows. A width is at half height, for a Gaussian. It takes one vibration along the line for all those in the cell, and so is narrower than they would give wherever soft and stiff ones both take part. A cross-section is for direct capture by many phonons alone, into one final structure, and is the coefficient over √(3kT/m), with the density-of-states mass. It leaves out capture through excited or hydrogen-like states, other vibrations, Auger capture and light, so a real one can be far larger. The carrier is taken to be in its band, though many oxides trap holes by themselves. A host's atom between the sites, with an empty site beside it, has sometimes just swung aside by about 1 Å, with its bonds whole. A small v is a vacancy.", "notes_with_values_in_HSE06_unless_they_name_another_method": ["Some of these results are doubtful; see the notes after them."], "band_gap_eV": {"HSE06": 3.21, "DD-r²SCAN": 3.69, "HISS": 4.06, "r²SCAN": 2.36}, "level_above_valence_band_eV": {"HSE06": 2.93, "DD-r²SCAN": 3.24, "HISS": 3.42, "r²SCAN": 2.33}, "distance_between_the_minima_u½Å": {"HSE06": 4.03, "DD-r²SCAN": 4.28, "HISS": 5.55, "r²SCAN": 3.58}, "longest_move_of_an_atom_Å": {"HSE06": 0.28, "DD-r²SCAN": 0.3, "HISS": 0.4, "r²SCAN": 0.24}, "part_of_each_relaxation_energy_from_ions_beyond_the_cell_eV": 0.14, "states": [{"charge": 1, "net_spin_μB": 1, "structure_in_HSE06": "One Zn lies between the sites, with 4 N at 1.86 to 2.13 Å and 4 Ga at 2.26 to 2.63 Å. One Ga lies between the sites, with 3 N at 1.85 to 2.11 Å, 1 Zn at 2.26 Å and 4 Ga at 2.50 to 2.66 Å. A 4-fold site of Ga is empty, 1.12 Å from the Zn and 1.30 Å from the Ga. Those two atoms are 2.26 Å apart.", "relaxation_energy_eV": {"HSE06": 0.82, "DD-r²SCAN": 0.88, "HISS": 1.01, "r²SCAN": 0.72}, "phonon_energy_meV": {"HSE06": 22, "DD-r²SCAN": 23, "HISS": 22, "r²SCAN": 22}, "Huang_Rhys_factor": {"HSE06": 32.0, "DD-r²SCAN": 34.0, "HISS": 42.0, "r²SCAN": 28.0}}, {"charge": 0, "net_spin_μB": 0, "structure_in_HSE06": "One Zn lies 0.92 Å from a 4-fold site of Ga, with 4 N at 1.91 to 2.30 Å and 4 Ga at 2.29 to 2.69 Å. One Ga lies between the sites, with 1 N at 1.86 Å, 1 Zn at 2.29 Å and 4 Ga at 2.45 to 2.54 Å. Those two atoms are 2.29 Å apart.", "relaxation_is_a_rough_one_from_an_extended_curve_in": "r²SCAN", "relaxation_energy_eV": {"HSE06": 0.62, "DD-r²SCAN": 0.66, "HISS": 0.84, "r²SCAN": 0.53}, "phonon_energy_meV": {"HSE06": 17, "DD-r²SCAN": 17, "HISS": 15, "r²SCAN": 18}, "Huang_Rhys_factor": {"HSE06": 29.0, "DD-r²SCAN": 33.0, "HISS": 48.0, "r²SCAN": 23.0}}], "electron_capture": {"reaction": "Zn_Ga–Ga_i(+1) + e⁻ → Zn_Ga–Ga_i(0)", "centre": "attractive", "energy_released_eV": {"HSE06": 0.28, "DD-r²SCAN": 0.46, "HISS": 0.64, "r²SCAN": 0.04}, "barrier_on_the_curves_eV": {"HSE06": 0.07, "DD-r²SCAN": 0.03, "HISS": 0.02}, "Marcus's_barrier_eV": {"HSE06": 0.07, "DD-r²SCAN": 0.03, "HISS": 0.02, "r²SCAN": 0.14}, "absorbed_light_that_frees_the_carrier_eV": {"HSE06": 1.11, "DD-r²SCAN": 1.34, "HISS": 1.65, "r²SCAN": 0.76}, "doubts_on_the_cross_section": "A value over 2.1e-13 cm² passes what s-wave scattering allows at 300 K, so it only shows that the capture is very fast.", "direct_multiphonon_cross_section_at_300_K_cm²": {"HSE06": 1.5e-13, "DD-r²SCAN": 1e-12, "HISS": 2e-12, "r²SCAN": 4.4e-15}, "its_range_among_the_hybrids_in_decades": 1.1, "in_HSE06": {"coupling_eV_per_u½Å": 0.11, "coupling_taken_at": "Zn_Ga–Ga_i(0)", "Sommerfeld_factor_at_300_K": 7.4, "coefficient_at_300_K_cm³_per_s": 3.9e-06, "cross_section_cm²": {"150 K": 9.7e-14, "450 K": 1.6e-13}, "its_activation_energy_near_300_K_eV": 0.01}}, "hole_capture": {"reaction": "Zn_Ga–Ga_i(0) + h⁺ → Zn_Ga–Ga_i(+1)", "centre": "neutral", "energy_released_eV": {"HSE06": 2.93, "DD-r²SCAN": 3.24, "HISS": 3.42, "r²SCAN": 2.33}, "barrier_on_the_curves_eV": {"DD-r²SCAN": "over 2.5", "HISS": "over 2.5"}, "Marcus's_barrier_eV": {"HSE06": 1.69, "DD-r²SCAN": 1.97, "HISS": 1.69, "r²SCAN": 1.16}, "emitted_light_eV": {"HSE06": 2.11, "DD-r²SCAN": 2.36, "HISS": 2.41, "r²SCAN": 1.6}, "its_width_at_0_K_eV": {"HSE06": 0.36, "DD-r²SCAN": 0.36, "HISS": 0.34, "r²SCAN": 0.36}, "doubts_on_the_cross_section": "In HSE06 the capture releases over three times its relaxation energy, where one vibration gives far too little, and other routes usually take over.", "direct_multiphonon_cross_section_at_300_K_cm²": {"HSE06": "under 1e-24", "DD-r²SCAN": "under 1e-24", "HISS": "under 1e-24", "r²SCAN": "under 1e-24"}, "in_HSE06": {"coupling_eV_per_u½Å": 0.015, "coupling_taken_at": "Zn_Ga–Ga_i(0)", "Sommerfeld_factor_at_300_K": 1.0}}, "agreement_between_methods": {"the_level_lies": {"in the gap's upper half": "HSE06, DD-r²SCAN, HISS and r²SCAN"}, "the_lower_barrier_on_the_curves_is": {"the electron's": "HSE06, DD-r²SCAN, HISS and r²SCAN"}, "the_electron's_capture_is": {"not inverted": "HSE06, DD-r²SCAN, HISS and r²SCAN"}, "the_hole's_capture_is": {"inverted": "HSE06, DD-r²SCAN, HISS and r²SCAN"}, "range_of_λ_among_the_hybrids_as_percent_of_its_mean": 25}, "atoms_in_HSE06": {"orbital_that_takes_the_carrier": "By Löwdin's projections at x = 0.5 and one k-point, which can make like atoms differ, it has 32% on Ga1 (mostly s), 8% on N4 (mostly p), 8% on N3 (mostly p), 6% on N1 (mostly p) and 5% on N6 (mostly p), and 8% on the half of the atoms that is furthest from the defect.", "bonds_and_near_distances_that_change_most_Å_from_+1_to_0": ["N3–Ga1 2.110 → 2.487", "N4–Ga1 2.109 → 2.467", "N5–Zn1 2.126 → 2.300", "Ga2–Zn1 2.443 → 2.571", "Ga5–Ga1 2.656 → 2.533", "Ga6–Ga1 2.660 → 2.540"], "columns": "atom | place at x = 0, in Å from the defect's middle | move to x = 1, in Å | moments at x = 0 and 1, in μB | Bader charges likewise", "nearest_atoms": ["Zn1 | 0.49 -0.29 -0.95 | -0.15 0.09 0.16 | 0.00 0.00 | 1.03 1.02", "Ga1 | -0.72 0.42 0.82 | -0.09 0.04 0.26 | 0.31 0.00 | 1.12 0.68", "N1 | 0.19 -0.11 2.34 | 0.02 -0.02 0.17 | 0.05 0.00 | -1.67 -1.69", "N2 | 2.09 -1.21 -0.67 | -0.10 0.06 0.04 | 0.00 0.00 | -1.65 -1.66", "N3 | 0.22 1.73 -0.54 | 0.07 0.12 -0.13 | 0.07 0.00 | -1.65 -1.65", "N4 | -1.39 -1.05 -0.54 | -0.07 -0.11 -0.13 | 0.07 0.00 | -1.65 -1.65", "N5 | 0.27 -0.15 -3.06 | -0.01 0.01 -0.03 | 0.00 0.00 | -1.70 -1.71", "Ga2 | 2.03 -1.17 -2.63 | -0.09 0.05 0.05 | 0.00 0.00 | 1.66 1.67", "Ga3 | -1.45 2.70 0.11 | 0.07 -0.08 -0.04 | 0.04 0.00 | 1.64 1.63", "Ga4 | -3.07 -0.10 0.11 | 0.09 -0.02 -0.04 | 0.04 0.00 | 1.64 1.64", "N6 | -1.35 2.65 2.10 | 0.01 0.01 0.03 | 0.06 0.00 | -1.68 -1.67", "Ga5 | -1.42 -1.12 2.87 | -0.01 -0.05 0.05 | 0.01 0.00 | 1.67 1.65", "N7 | -2.98 -0.16 2.10 | 0.00 -0.02 0.03 | 0.06 0.00 | -1.68 -1.67", "Ga6 | 0.26 1.79 2.87 | 0.03 0.03 0.05 | 0.01 0.00 | 1.67 1.65"]}, "curves_in_HSE06": {"columns": "x | Q in u½Å | the cell's energy in eV above its own minimum, of Zn_Ga–Ga_i(+1) | of Zn_Ga–Ga_i(0). Brackets mark a point that the curve leaves out, as one charge's electrons are changing their state there or before it, and a dash one that wasn't obtained.", "points": ["-1.29 | -5.20 | 2.671 | –", "-0.99 | -3.99 | 1.419 | (2.084)", "-0.70 | -2.81 | 0.639 | (1.350)", "-0.41 | -1.66 | 0.197 | (0.899)", "0.00 | 0.00 | 0.000 | 0.479", "0.25 | 1.01 | 0.055 | 0.287", "0.50 | 2.02 | 0.198 | 0.135", "0.75 | 3.03 | 0.410 | 0.035", "1.00 | 4.03 | 0.679 | 0.000", "1.50 | 6.06 | 1.386 | 0.157", "1.97 | 7.97 | 2.270 | 0.614", "2.45 | 9.89 | 3.419 | 1.412", "2.94 | 11.86 | 4.910 | 2.611"]}, "host_crystal": {"primitive_cell_Å": ["3.1839 0.0000 0.0000", "-1.5920 2.7574 0.0000", "0.0000 0.0000 5.1846"], "supercell_matrix": [[3, -1, 1], [-2, -3, 2], [1, -2, -2]], "nearest_image_Å": 12.6, "means_over_directions_in_r²SCAN": {"optical_permittivity": 5.43, "static_permittivity": 9.95, "mean_longitudinal_optical_phonon_meV": 91}, "masses_of_one_band_and_valley_in_HSE06": {"electron": {"density_of_states": 0.2, "harmonic_mean": 0.2}, "hole": {"density_of_states": 1.4, "harmonic_mean": 0.51}}}, "notes_on_the_results": {"notes_with_values_in_HSE06_unless_they_name_another_method": ["In Zn_Ga–Ga_i(+1), Zn has left its site.", "Zn_Ga–Ga_i(+1) has a lower state in which a carrier is spread over the cell, which isn't counted.", "Zn_Ga–Ga_i(+1) is never the lowest charge if another defect of the same atoms counts at +2 and 0 (a negative U), by at least 0.46 eV: +2 and 0 are equal at 3.15 eV from the valence band's edge.", "This Zn_Ga–Ga_i(0) lies 0.23 eV above the lowest that was found at that charge, and so is metastable. The level between the two charges' lowest states is at 2.69 eV from the valence band's edge."]}, "run_times": ["HSE06 relaxation and search for lower electronic states in our DFT code, 4 runs (157 atoms): 22 to 42 s each on one H100.", "HSE06 in our DFT code: both charges' relaxations, the points of both curves, and the searches for lower electronic states (157 atoms): 159 s on one H100.", "HSE06 relaxation of the perfect supercell, and band edges in the primitive cell, in our DFT code (156 atoms): 19 s on one H200.", "HSE06 electron–phonon couplings with the band edges in our DFT code (157 atoms): 117 s on one H100.", "DD-r²SCAN in our DFT code: both charges' relaxations, the points of both curves, and the searches for lower electronic states (157 atoms): 262 s on one H100.", "DD-r²SCAN relaxation of the perfect supercell, and band edges in the primitive cell, in our DFT code (156 atoms): 17 s on one H200.", "HISS in our DFT code: both charges' relaxations, the points of both curves, and the searches for lower electronic states (157 atoms): 225 s on one H100.", "HISS relaxation of the perfect supercell, and band edges in the primitive cell, in our DFT code (156 atoms): 28 s on one H200.", "r²SCAN in our DFT code: both charges' relaxations, the points of both curves, and the searches for lower electronic states (157 atoms): 1,034 s on 32 vCPUs (AMD EPYC 9755).", "r²SCAN relaxation of the perfect supercell, and band edges in the primitive cell, in our DFT code (156 atoms): 12 s on one H200."]}